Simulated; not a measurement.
{"formula": "BaSm2Sc2O7", "space_group": "P4_2/mnm", "property": "band gap", "method": {"name": "HSE06, without phonons or spin–orbit coupling", "program": "our DFT code"}, "notes": ["HSE06's band edges were sought on its k-mesh, at points where the ground state's bands lie at or near their edges, and where its own levels pointed to a narrower gap. So a place that symmetry doesn't fix is usually taken from those bands, and is only rough.", "Real 4f levels can lie within the gap, and absorb light below it.", "Coordinates of k are in the reciprocal axes of the conventional cell.", "The remaining notes are on the crystal's structure and ground state.", "Sm is calculated as trivalent, with its 4f electrons held in the core, so their moment and levels are left out. Its PAW file is pslibrary's, regenerated with an added f projector that was set by agreement with VASP."], "values": {"band_gap_eV": 5.17, "gap_type": "indirect", "valence_top_at": "near k = (0.25, 0.25, 0)", "conduction_bottom_at": "Γ", "least_direct_gap_eV": 5.29, "least_direct_gap_at": "Γ"}, "structure": {"cell": {"a": 5.786, "c": 20.086}, "sites": [["Ba", "4f", 0.2391, 0.2391, 0], ["Sm", "8j", 0.2221, 0.2221, 0.1847], ["Sc", "8j", 0.2416, 0.2416, 0.3968], ["O", "4e", 0, 0, 0.0945], ["O", "4e", 0, 0, 0.3683], ["O", "4g", 0.2855, 0.7145, 0], ["O", "8h", 0, 0.5, 0.1157], ["O", "8j", 0.3177, 0.3177, 0.289]], "relaxed_in": "r²SCAN", "starting_structure": "a calculated one from the Materials Project"}, "ground_state": {"method": "r²SCAN", "program": "our DFT code", "energy_above_hull_meV_per_atom": 0, "band_gap_eV": 4.09, "magnetic_order_without_4f_moments": "none"}, "notes_on_the_results": {"on_the_method": {"known_error": "In our tests on crystals other than halides to which it gave 4 to 6 eV, HSE06 missed 14 measured band gaps by 0.4 eV on average, nearly always too narrow, and 28 edges of absorption by as much, either way."}}, "run_times": {"this_property": ["Our DFT code, HSE06 single point (48 atoms, 16 k-points): 3.3 min on 32 vCPUs (Intel Xeon)."]}}